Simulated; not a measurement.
{"film": "amorphous In–Ga–Zn oxide (In:Ga:Zn = 2:1:1)", "defect": "one added H", "method": "Plane-wave PAW DFT in VASP 6.6.1, with the potentials In_d, Ga_d_GW, Zn, O and H, at 450 eV, in a periodic amorphous cell of about 72 metal atoms, made self-consistent at the one k-point (¼, ¼, ¼). Each run begins with a rough one in PBEsol, which in a charged cell gives a BRMIX warning, as it starts from neutral atoms. Every run is a single point at a structure that r²SCAN relaxed in our DFT code, in a cell that a learned potential had quenched. A defect's structure is a minimum from a search about one site. It needn't be the lowest there, nor its charge the stable one. The cell has one defect for about 100 O, and a uniform background cancels any charge. Its O are matched to the perfect film's by the least movement, which also names any vacant site, and a distance from the defect is from the nearest of that site and its H. r²SCAN and LAK are meta-GGAs, and HSE06 is a screened hybrid. A quadrupole coupling, as NMR sees it, is C_Q = eQV_zz/h, where V_zz is the largest principal value in size of the electric field gradient at the nucleus, with the atoms at rest and no spin. η is that tensor's asymmetry, from 0 to 1, and near 1 the sign of C_Q means little. Q is 2.85783 for ²H, −25.58 for ¹⁷O, 772 for ¹¹⁵In, 107 for ⁷¹Ga and 122 for ⁶⁷Zn, in mb (Pyykkö, Mol. Phys. 116, 1328, 2018), the last good to 8%. The cores are frozen, so their polarisation is left out. The atoms described are any H, any hydroxyl's O, the nearest metal to any H on metal and, where electrons are trapped, the nearby metal or pair of metals whose spheres gain most s electrons in r²SCAN. Beside an H, those must also match the metals that hold the electrons in our DFT code. If that leaves no O or no metal, the most changed one is added, which is that within 4 Å whose 1s level the defect moves most, up or down. In, Ga and Zn count as bonded to O within 2.65, 2.35 and 2.5 Å, and to H within 2.45, 2.2 and 2.25, and H to O within 1.3.", "film's_making": "The film is modelled by 8 cubic, periodic and stoichiometric cells of 171 atoms, with no surface and no hydrogen of their own. A learned potential cooled each from a melt, at 10 K/ps from 1,900 to 700 K, at no pressure. r²SCAN relaxed the cells to zero pressure, though a cube keeps a shear stress of about 1 GPa, and aged them: it put a vacancy (neutral, and +2) or a proton at each O, or a hydride beside each metal atom, relaxed, undid that and relaxed again, and kept any form that was over 0.04 eV lower with no O–O or metal–metal bond. A wider search can still find lower ones. A sputtered or ALD film isn't made so, and its structure may differ.", "known_errors": "Against PySCF's r²SCAN with all electrons in 11 small molecules, the gradients at In, Ga and Zn were on average 10 to 12% too small with the usual potentials, and 2 to 4% with semicore ones, which free the next s and p shells. With either they were about 4% too small at O, and 3% too large at H. In four cells of amorphous InGaZnO₄, semicore potentials raised In's by 10%, Ga's by 9% and Zn's by 4%. No value here is corrected for that. In five defects' cells with the usual potentials, a cutoff of 600 eV or four k-points moved an element's in r²SCAN by under 1% on average. No larger cell was tried, and no second code has repeated a film.", "lab_check": "Against seven measured couplings of Zn, Ga and O in crystalline oxides and hydroxides, r²SCAN's median miss was 20%, which misses our bar of 15%, LAK's 20% and HSE06's 18%. r²SCAN's were 20 to 26% too small at three Ga, 43% at the one Zn, and up to 17% too large at three O. With semicore potentials, which we tried afterwards, its median miss was 18%. We found none at In or H, or in a film.", "series": "Quadrupole couplings: added H atoms in amorphous In–Ga–Zn oxide (In:Ga:Zn = 2:1:1)", "cell": {"name": "cell 7, site 149, from a search of the whole cell", "atoms_with_no_defect": "In36 Ga18 Zn18 O99", "side_Å": 13.11, "film's_density_g/cm³": 6.1}, "charge": "−1", "hydrogen_is": "a hydroxyl", "atoms_within_4_Å_of_the_defect_or_described_below,_by_their_numbers_in_this_cell,_xyz_in_Å": "H 171: 0.00 0.00 0.00; O 78: 0.17 0.88 -0.40; O 149: -0.11 -1.80 1.09; Zn 56: -0.34 1.09 -2.36; O 108: 0.71 -2.04 -1.52; O 120: -1.82 0.04 1.94; O 76: 2.03 0.17 1.76; In 29: 2.15 1.61 0.21; In 21: 1.95 -1.91 1.22; In 2: -0.92 2.98 0.36; In 32: -3.00 -0.78 0.47; In 33: 0.54 0.81 3.09; Zn 67: -1.14 -1.68 2.70; O 138: -1.23 -0.49 -3.13; In 28: -0.38 -3.41 -0.31; O 163: -1.28 2.70 -1.74; O 102: 0.22 2.79 2.34; O 92: -2.46 -2.74 -0.11; Ga 43: -0.32 -2.08 -3.07; O 142: 1.26 3.53 0.01; In 19: 2.89 0.69 -3.24; In 18: 2.66 -2.04 -2.31", "about_this_form": ["Unlike most, this form came from a search of the whole cell, and its H lies within 3.5 Å of the site.", "Its H is bonded as at charge +1, and metals nearby trap the two further electrons. Except in Ga-rich films with no In, such forms nearly always lie over their site's form at +1 in HSE06, even with the Fermi level at the conduction edge.", "The film doesn't go back once this defect is undone, so its changes include a lasting rearrangement."], "nuclei": [{"nucleus": "²H of atom 171", "is": "a hydroxyl's H", "neighbours_(and_how_many_O_each_metal_has)": "nearest O at 0.981 and 2.10 Å; its O has Zn at 2.04 Å (4 O), In at 2.19 Å (5 O), In at 2.48 Å (6 O)", "C_Q_MHz": {"r²SCAN": 0.25, "LAK": 0.249, "HSE06": 0.25}, "η": {"r²SCAN": 0.06, "LAK": 0.06, "HSE06": 0.06}}, {"nucleus": "¹⁷O of atom 78", "is": "a hydroxyl's O", "neighbours_(and_how_many_O_each_metal_has)": "Zn at 2.04 Å (4 O), In at 2.19 Å (5 O), In at 2.48 Å (6 O); H at 0.981 Å", "from_the_defect_Å": 0.98, "in_the_perfect_film": "Zn at 2.06 Å (4 O), In at 2.16 Å (5 O), In at 2.20 Å (6 O), In at 2.22 Å (6 O)", "moved_from_there_Å": 0.31, "in_the_perfect_film_in_r²SCAN": {"C_Q_MHz": 2.95, "η": 0.68}, "C_Q_MHz": {"r²SCAN": -5.38, "LAK": -5.59, "HSE06": -5.44}, "η": {"r²SCAN": 0.35, "LAK": 0.3, "HSE06": 0.37}}, {"nucleus": "¹¹⁵In of atom 19", "is": "a metal with a share of the trapped electrons", "neighbours": "O at 2.12, 2.12, 2.22 and 2.51 Å; nearest metal In at 2.89 Å", "from_the_defect_Å": 4.39, "in_the_perfect_film": "O at 2.02, 2.04, 2.11, 2.16 and 2.45 Å; nearest metal Ga at 3.09 Å", "moved_from_there_Å": 0.69, "s_electrons_gained_in_r²SCAN": 0.14, "in_the_perfect_film_in_r²SCAN": {"C_Q_MHz": -234, "η": 0.38}, "C_Q_MHz": {"r²SCAN": -246, "LAK": -261, "HSE06": -263}, "η": {"r²SCAN": 0.83, "LAK": 0.78, "HSE06": 0.83}}, {"nucleus": "¹¹⁵In of atom 18", "is": "a metal with a share of the trapped electrons", "neighbours": "O at 2.09, 2.10, 2.21, 2.32 and 2.49 Å; nearest metal In at 2.89 Å", "from_the_defect_Å": 4.07, "in_the_perfect_film": "O at 2.09, 2.09, 2.12, 2.21, 2.25 and 2.60 Å; nearest metal Ga at 3.12 Å", "moved_from_there_Å": 0.3, "s_electrons_gained_in_r²SCAN": 0.08, "in_the_perfect_film_in_r²SCAN": {"C_Q_MHz": -206, "η": 0.42}, "C_Q_MHz": {"r²SCAN": 261, "LAK": 267, "HSE06": 279}, "η": {"r²SCAN": 0.68, "LAK": 0.58, "HSE06": 0.63}}], "other_atoms_within_4_Å": {"columns": "the atom (and its neighbours), its distance from the defect in Å, C_Q in MHz in the perfect film in r²SCAN, the same here in r²SCAN, LAK and HSE06, and η here in r²SCAN", "rows": ["O 149 (In2Zn, was In3Zn) 2.10 3.38 2.96 2.68 3.12 0.59", "Zn 56 (4 O) 2.62 -19.0 18.3 18.5 18.5 0.79", "O 108 (In2Ga) 2.64 4.65 3.80 3.46 3.97 0.37", "O 120 (In2Zn, was In3Zn) 2.66 -3.09 -3.73 -3.57 -3.91 0.86", "O 76 (In4) 2.69 -1.04 3.25 3.10 3.36 0.39", "In 29 (5 O) 2.69 -173 -206 -205 -219 0.91", "In 21 (5 O) 2.99 92 141 138 146 0.76", "In 2 (6 O) 3.14 149 136 136 146 0.94", "In 32 (4 O) 3.14 -260 259 256 279 0.51", "In 33 (5 O, was 6 O) 3.24 -244 311 308 328 0.26", "Zn 67 (4 O) 3.38 27.2 -15.1 -15.4 -15.8 0.80", "O 138 (GaZn2) 3.40 5.33 5.32 4.98 5.49 0.37", "In 28 (6 O, was 5 O) 3.45 175 193 190 201 0.85", "O 163 (InGaZn) 3.45 5.28 5.41 4.95 5.65 0.40", "O 102 (In4) 3.65 -2.98 2.08 1.95 2.20 0.68", "O 92 (In4) 3.69 -2.37 -2.48 -2.45 -2.51 0.24", "Ga 43 (4 O) 3.72 10.9 -10.8 -10.7 -11.4 0.93", "O 142 (In4) 3.75 3.67 1.23 1.23 1.22 0.32"]}, "run_times": ["r²SCAN ground state, with core levels and field gradients, in VASP, 2 runs (171 to 172 atoms): 499 to 644 s each on 16 vCPUs (AMD EPYC, Intel Xeon).", "LAK ground state, with core levels and field gradients, in VASP (172 atoms): 650 s on 16 vCPUs (Intel Xeon).", "HSE06 ground state, with core levels and field gradients, in VASP (172 atoms): 2,778 s on 16 vCPUs (AMD EPYC)."]}